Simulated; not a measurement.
{"formula": "PbCu2O2", "space_group": "C2/c", "property": "band gap under pressure", "method": {"name": "r²SCAN, from cells of slightly less and more volume with the shape and atoms relaxed, at 0 K", "program": "dft", "known_error": "In our tests of r²SCAN on nine mostly stiff crystals without moments, the gap's dE/d ln V was on average 1.0 eV from the measured one and its dE/dP 7 meV per GPa, though a soft crystal's error per GPa can be many times that."}, "notes": ["The slopes leave out spin–orbit coupling, which can change them.", "The remaining notes are on the crystal's structure and ground state.", "r²SCAN binds monovalent Cu in oxides too weakly against divalent Cu and the metal, by about 0.1 eV for each Cu atom in our test against measurement. So it makes Cu₂O unstable against CuO and Cu, though the real one is stable.", "r²SCAN puts Cu's and Ag's filled d levels too high, so such a compound's gap is typically 0.8 to 1.5 eV too narrow, and can close.", "With spin–orbit coupling a gap in r²SCAN is usually too narrow, so it needn't be nearer the real one than the gap without."], "values": {"gap_slope_with_pressure_meV_per_GPa": -46.5, "gap_slope_with_log_volume_eV": 2.47, "least_direct_gap_slope_with_log_volume_eV": 1.22, "hydrostatic_bulk_modulus_GPa": 53.2}, "structure": {"cell": {"a": 8.125, "b": 8.349, "c": 6.013, "beta": 132.51}, "sites": [["Pb", "4e", 0, 0.3769, 0.25], ["Cu", "4a", 0, 0, 0], ["Cu", "4c", 0.25, 0.25, 0], ["O", "8f", 0.1709, 0.1803, 0.2074]], "relaxed_in": "r²SCAN", "starting_structure": "a measured one from the Crystallography Open Database"}, "ground_state": {"method": "r²SCAN", "program": "dft", "energy_above_hull_meV_per_atom": 15, "band_gap_eV": 0.85, "band_gap_with_spin_orbit_eV": 0.75, "magnetic_order": "none"}, "notes_on_the_results": {"notes": ["With 2% less and more volume (steps of 0.02 in ln V), and the shape and atoms relaxed, the pressure changes by +1.12 and −1.00 GPa, which is a bulk modulus of 53.2 GPa. Each 1% of volume changes a by 0.25%, b by 0.55% and c by −0.05%, and the angles too.", "The r²SCAN gap changes by −47 meV when squeezed and by +52 meV when stretched, so dE/d ln V is 2.47 eV and dE/dP is −46.5 meV per GPa.", "The least direct gap changes by −22 meV when squeezed and by +27 meV when stretched, so its dE/d ln V is 1.22 eV and its dE/dP is −23.0 meV per GPa."]}, "run_times": {"this_property": ["r²SCAN relaxation in a fixed cell, 7 runs (10 atoms, 245 k-points): from 7 s (1 step) to 15 s (4 steps) on 16 vCPUs (AMD EPYC), summing to 86 s.", "r²SCAN single point with band energies, 3 runs (10 atoms, bands at 75 k-points): from 16 s (60 k-points) to 19 s (150 k-points) on 4 vCPUs (AMD EPYC), summing to 53 s.", "Together these used 26 vCPU-minutes."]}}